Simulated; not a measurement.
{"formula": "Sc2Pd3Ag3", "space_group": "P6_3/mmc", "property": "plasma frequency and Fermi velocity", "method": {"name": "r²SCAN", "program": "The DFT code and BoltzTraP2 26.3.1", "known_error": "In our tests on 28 metals, its plasma frequencies missed the measured ones by 13% in the median and were mostly too high, most of all in the magnets Fe and FeSn, at 1.7 and 2.6 times the measured."}, "notes": ["BoltzTraP2 interpolated the bands from 1122 irreducible k-points. The sums over the Fermi surface are at 300 K, without spin–orbit coupling. The plasma frequency is Drude's, unscreened. All electrons are taken to have one mean free path λ, which isn't calculated. Correlations that make electrons heavier are left out."], "structure": {"cell": {"a": 5.75, "c": 9.344}, "sites": [["Sc", "2a", 0, 0, 0], ["Sc", "2c", "1/3", "2/3", 0.25], ["Pd", "6g", 0.5, 0, 0], ["Ag", "6h", 0.8296, 0.6592, 0.25]], "relaxed_in": "r²SCAN", "starting_structure": "a calculated one, made by putting other elements into a structure from the Materials Project or the Crystallography Open Database and relaxing it with the learned potential PET-OMat"}, "values": {"plasma_frequency_eV": 2.67, "rms_fermi_velocity_1e5_m_per_s": 3.19, "resistivity_times_mean_free_path_1e-16_ohm_m2": 23.9, "lowest_plasma_frequency_eV": 2.47, "highest_plasma_frequency_eV": 3.02, "resistivity_times_mean_free_path_along_best_axis_1e-16_ohm_m2": 18.7, "resistivity_times_mean_free_path_along_worst_axis_1e-16_ohm_m2": 27.7}, "ground_state": {"method": "r²SCAN", "program": "dft", "energy_above_hull_meV_per_atom": 57, "magnetic_order": "none"}, "notes_on_the_results": {"notes": ["The plasma frequency is 2.47 eV in the ab plane and 3.02 along c, with a root mean square of 2.67. On their own k-mesh, these sums have 0.45 states per eV and atom at the Fermi level.", "The resistivity times λ is 27.7 × 10⁻¹⁶ Ω m² in the ab plane and 18.7 along c, with a harmonic mean of 23.9."]}, "run_times": {"this_property": ["r²SCAN single point with band energies, 10 runs (16 atoms, 245 k-points): from 6 s (bands at 30 k-points) to 62 s (bands at 561 k-points) on 16 vCPUs, summing to 4.9 min.", "BoltzTraP2, band interpolation and Boltzmann transport, 5 runs (16 atoms, 8 bands): from 3 s (30 irreducible k-points) to 12 s (1,122 irreducible k-points) on 4 vCPUs (Intel Xeon), summing to 28 s.", "Together these used 81 vCPU-minutes."]}}